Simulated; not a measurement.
{"formula": "VSb(PO4)2", "space_group": "P2_1/m", "property": "magnetic ordering temperature, exchange couplings and magnons", "method": {"name": "r²SCAN+U (U = 1 eV on V) fit to collinear orders' energies, with a classical Monte Carlo", "program": "The DFT code and UppASD 6.0.2", "known_error": "On oxides and fluorides with a U it was mostly too low, and came within a quarter of the measured ordering temperature for 7 of 9 in our first test but only 1 of 11 in a second, where it gave 0.1 to 2 times the measured one, and it was far too high for a ferromagnetic iodide."}, "notes": ["These values belong to the calculated collinear order, which may well not be the real one, and another order would have others.", "The couplings are from the energies of collinear orders, with the relaxed crystal held. 16 runs were made, in cells of up to 48 atoms. The k-meshes have 18 to 36 points.", "The model leaves out anisotropy, which can hold a collinear order against a small gain.", "The Curie–Weiss temperature is much rougher than an ordering temperature, and can have the wrong sign where couplings compete.", "A coupling's neighbours are the number of such pairs that an atom of its first site has, on average.", "With the same couplings, quantum spins S would have mean-field and Curie–Weiss temperatures (S + 1)/S times as large as these classical ones.", "With a U the couplings and magnons may still be too strong. Classical spins order too low, which can hide that in the temperature.", "The values leave out spin–orbit coupling.", "The remaining notes are on the crystal's structure and ground state.", "In our tests on oxides, the gap in r²SCAN with a U missed measured ones by 0.5 eV on average, and was about as often too wide as too narrow.", "r²SCAN+U can choose the wrong magnetic order, or give one to a crystal that really has none."], "caution": "Some of these results are doubtful; see the notes after them.", "values": {"neel_temperature_K": null, "mean_field_temperature_K": null, "curie_weiss_temperature_K": -6.9, "model_keeps_the_order": false, "magnon_bandwidth_meV": null, "mean_spins_with_what_they_induce_μB": {"V": 2.0}, "chief_couplings": [{"pair": "V–V", "distance_Å": 4.9, "neighbours": 2, "spins": "parallel", "J_meV": 0.12}, {"pair": "V–V", "distance_Å": 5.32, "neighbours": 2, "spins": "opposed", "J_meV": -1.04}, {"pair": "V–V", "distance_Å": 5.87, "neighbours": 2, "spins": "parallel", "J_meV": -0.07}, {"pair": "V–V", "distance_Å": 6.19, "neighbours": 2, "spins": "opposed", "J_meV": 0.0}, {"pair": "V–V", "distance_Å": 7.32, "neighbours": 2, "spins": "opposed", "J_meV": 0.01}, {"pair": "V–V", "distance_Å": 7.65, "neighbours": 4, "spins": "parallel", "J_meV": 0.04}, {"pair": "V–V", "distance_Å": 8.26, "neighbours": 2, "spins": "opposed", "J_meV": 0.01}]}, "structure": {"cell": {"a": 4.904, "b": 5.867, "c": 11.098, "beta": 102.43}, "sites": [["V", "2e", 0.0508, 0.25, 0.3063], ["Sb", "2e", 0.4999, 0.25, 0.7821], ["P", "2e", 0.5435, 0.25, 0.1244], ["P", "2e", 0.8989, 0.25, 0.5759], ["O", "2e", 0.2198, 0.25, 0.6199], ["O", "2e", 0.2688, 0.25, 0.1653], ["O", "2e", 0.5213, 0.25, 0.9886], ["O", "2e", 0.8221, 0.25, 0.4373], ["O", "4f", 0.2217, 0.5394, 0.3672], ["O", "4f", 0.2643, 0.5489, 0.8085]], "relaxed_in": "r²SCAN+U (U = 1 eV on V)", "starting_structure": "a calculated one from the Materials Project"}, "ground_state": {"method": "r²SCAN+U", "program": "dft", "energy_above_hull_meV_per_atom": 79, "magnetic_order": "antiferromagnetic"}, "notes_on_the_results": {"notes": ["They are fitted to E = −Σ J e·e over pairs of unit vectors, so a positive J favours parallel spins. There are 7 couplings, out to 8.3 Å, which take in those of longer bonds. The fit has no separate term for one bond within that reach, at 8.14 Å, so its coupling is either missing or taken in by others. The fit misses the energies by 0.00 meV per spin, where those energies span 2.5 meV per spin.", "All of one atom's couplings add up to: V +2.28 meV. In such a sum each counts as positive where it favours this order. In the model, parallel spins lie 2.0 meV per spin above this order, with the structure held.", "Cooled in UppASD, the model ends in another collinear order, 0.04 meV per spin below this order. That gain is 3.1% of the cooled state's energy. In that state the V–V pairs at 7.32 Å that are opposed in this order have a mean cosine of +1.00, and the V–V pairs at 8.26 Å that are opposed in this order have a mean cosine of +1.00.", "In a classical Monte Carlo (UppASD) the cooled state orders at 4.0 K, against 9.1 K in mean field. Since that state isn't the collinear order that was calculated, neither of its temperatures is given as a value."]}, "run_times": {"this_property": ["r²SCAN+U single point, 16 runs (spin-polarised): from 12 s to 34 s (both of those: 48 atoms, 18 k-points) on 16 vCPUs (AMD EPYC), summing to 5.2 min.", "UppASD, classical Heisenberg Monte Carlo temperature scan with the model's ground state (2 spins and 16 couplings per cell, supercells of some thousands of spins): 30 s on 16 vCPUs (AMD EPYC).", "Together these used 92 vCPU-minutes."]}}